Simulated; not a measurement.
{"formula": "K2Pt(IO3)6", "space_group": "R-3", "property": "orbital make-up of the electronic states", "method": {"name": "r²SCAN, with Löwdin's projections of the states", "program": "our DFT code", "known_error": "In our tests on 61 crystals, our DFT code and VASP agreed within 0.05 eV on a centre and 1 point on a share nine times in ten, but another choice of orbitals often changes a share by 10 to 60% of itself, and typically moves a centre by 0.1 eV, or by 0.3 for an early metal's d and 0.7 for a metal's p."}, "notes": ["Our DFT code projects the states on free atoms' orbitals, made orthogonal by Löwdin's method, and our own script averages over energy, so counts and shares are approximate.", "A shell's centre is the mean energy of the middle 80% of its filled states, over all its element's atoms, and its marks are the means around their 10% and 90% points. Its count includes its share of the bonds, so a formally empty shell has one too.", "What a shell has below the lowest energy that is counted, as in the 2s bands of N, O and F, is left out, so its count can be short.", "Energies are from the valence-band top, and states are counted down to −12 eV, or −17 for K 3p. A shell may have gaps between its marks, so its centre is a mean and needn't be a level. Weight in a distant band can pull a mark far out, and the centre too.", "The shares of the highest filled and the lowest empty state are means over any states that are degenerate with them. Those within 0.3 eV can differ, since a flatter band nearby can outweigh that state.", "The rest of the states lies in shells that aren't named, such as most elements' outer s, or in no orbital, as between the atoms. Most metals' empty p shells aren't projected on, so their neighbours' counts and shares take in part of that weight.", "These states are calculated without spin–orbit coupling, which would split I 5p and Pt 5d.", "The remaining notes are on the crystal's structure and ground state.", "In our tests on compounds of Rh, Ir, Pd, Pt or Au with oxygen or a halogen, the gap in r²SCAN was typically 30 to 50% narrower than HSE06's, which may itself be too wide.", "With spin–orbit coupling a gap in r²SCAN is usually too narrow, so it needn't be nearer the real one than the gap without."], "structure": {"cell": {"a": 11.241, "c": 11.403}, "sites": [["K", "6c", 0, 0, 0.3247], ["Pt", "3a", 0, 0, 0], ["I", "18f", 0.0182, 0.4093, 0.7749], ["O", "18f", 0.0536, 0.5716, 0.3607], ["O", "18f", 0.0744, 0.9121, 0.108], ["O", "18f", 0.0672, 0.5399, 0.119]], "relaxed_in": "r²SCAN", "starting_structure": "a calculated one from the Materials Cloud three-dimensional crystals database, as copied in the data set Massive Atomic Diversity"}, "values": {"filled_shells": {"K 3p": {"electrons_per_atom": 6.0, "centre_eV": -11.07, "lower_mark_eV": -11.3, "upper_mark_eV": -10.8}, "Pt 5d": {"electrons_per_atom": 7.6, "centre_eV": -3.32, "lower_mark_eV": -6.8, "upper_mark_eV": -0.1}, "I 5p": {"electrons_per_atom": 2.2, "centre_eV": -5.26, "lower_mark_eV": -7.7, "upper_mark_eV": -2.2}, "O 2p": {"electrons_per_atom": 4.9, "centre_eV": -2.62, "lower_mark_eV": -6.1, "upper_mark_eV": -0.7}}, "shares_within_0.3_eV_of_the_valence_band_top_percent": {"O 2p": 60, "Pt 5d": 31, "I 5p": 4, "the rest": 5}, "shares_within_0.3_eV_of_the_conduction_band_bottom_percent": {"Pt 5d": 39, "O 2p": 39, "I 5p": 12, "the rest": 10}, "shares_of_the_highest_filled_state_percent": {"O 2p": 61, "Pt 5d": 37, "the rest": 2}, "shares_of_the_lowest_empty_state_percent": {"O 2p": 37, "Pt 5d": 37, "I 5p": 15, "the rest": 11}}, "ground_state": {"method": "r²SCAN", "program": "our DFT code", "energy_above_hull_meV_per_atom": 0, "magnetic_order": "none"}, "notes_on_the_results": {"notes": ["The highest energy at which K 3p holds most of the states is −10.86 eV, with no empty range between that and the next filled states."]}, "run_times": {"this_property": ["Our DFT code, r²SCAN single point with density of states (27 atoms, 4×4×4 k-mesh, 8×8×8 k-mesh for the density of states): 44 s on 16 vCPUs (AMD EPYC)."]}}